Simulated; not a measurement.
{"formula": "SrTi2F11", "space_group": "P-1", "property": "magnetic ground state among collinear orders", "method": {"name": "r²SCAN", "program": "dft", "known_error": "On insulators without a U in our tests, it told rightly whether a magnet has a net moment or is an antiferromagnet in 124 of 135, missed measured ordered moments by 0.4 μB on average, and gave an order to 9 of 22 that really have none. Its competing phases and elements may have used any of our builds. Put on one zero, their energies agreed within 0.13 meV per atom in nine of ten, but about one magnetic run in fifty ended in another state."}, "notes": ["The moments are spins alone, and a site's is that within a sphere whose radius is about 0.4 of its atom's shortest bond.", "A label such as F11 counts that element's sites, in the structure's order.", "Where the moments lie on non-metals, the gap in r²SCAN can be far narrower than a hybrid functional's."], "caution": "Some of these results are doubtful; see the notes after them.", "values": {"magnetic_order": "antiferromagnetic", "kind_of_order_is_decided_in_this_method": false, "net_moment_μB_per_formula_unit": 0.0, "site_moments_μB": {"F11": [0.47, -0.47], "F3": [0.05, -0.05], "F7": [0.43, -0.43], "F9": [0.04, -0.04]}, "list_of_orders": [{"order": "parallel spins", "energy_meV_per_magnetic_atom": 0}, {"order": "spins opposed in none of the F–F pairs at 4.55 Å and all at 5.47 Å", "energy_meV_per_magnetic_atom": 0.8}, {"order": "spins opposed in half of the F–F pairs at 4.55 Å and all at 5.47 Å", "energy_meV_per_magnetic_atom": 15.5}, {"order": "spins opposed in 5/8 of the F–F pairs at 4.55 Å and 1/4 at 5.47 Å", "energy_meV_per_magnetic_atom": 19.3}]}, "structure": {"cell": {"a": 7.913, "b": 8.094, "c": 8.189, "alpha": 99.92, "beta": 114.27, "gamma": 112.61}, "sites": [["Sr", "2i", 0.4874, 0.2256, 0.7593], ["Ti", "2i", 0.0175, 0.8473, 0.1635], ["Ti", "2i", 0.3127, 0.6198, 0.6314], ["F", "1a", 0, 0, 0], ["F", "1g", 0, 0.5, 0.5], ["F", "2i", 0.0276, 0.3493, 0.7608], ["F", "2i", 0.1601, 0.092, 0.7807], ["F", "2i", 0.1831, 0.7955, 0.0791], ["F", "2i", 0.2551, 0.0255, 0.3978], ["F", "2i", 0.263, 0.3849, 0.0766], ["F", "2i", 0.2776, 0.3756, 0.5955], ["F", "2i", 0.3241, 0.6247, 0.4122], ["F", "2i", 0.3558, 0.8692, 0.6839], ["F", "2i", 0.3821, 0.2926, 0.2744], ["F", "2i", 0.3927, 0.67, 0.8881]], "relaxed_in": "r²SCAN", "starting_structure": "a calculated one from the Alexandria database"}, "ground_state": {"method": "r²SCAN", "program": "dft", "energy_above_hull_meV_per_atom": 49}, "notes_on_the_results": {"notes": ["By their coarse meshes of k-points, the list's energies can be several meV off.", "The crystal's relaxation began in space group I4/mcm with 28 atoms in the primitive cell, and didn't keep that symmetry.", "Spins are parallel out to 1.94 Å, and opposed in half of the F11–F11 pairs at 3.69 Å and in all of the F7–F7 pairs at 4.29 Å.", "This is the lowest state found from 11 collinear starts. The list's distances and energies, per magnetic atom, are from rougher runs with fewer k-points, on the structure relaxed from parallel spins. The order that ends lowest has all at 4.53 Å and 1/4 at 5.47 Å opposed. With the two compared states relaxed and with the full k-points, this state lies 239 meV per magnetic atom below parallel spins. The list leaves out further states, from +35 up. The atoms that count as magnetic here are 2/11 of the F.", "This order ends lower than any in the list, after a relaxation that strains the crystal by up to 4.5% and shifts atoms by up to 0.99 Å.", "A start with parallel spins that is relaxed from this order's structure ends level with it. So the larger difference holds a change of structure, and isn't only a coupling of the spins."]}}